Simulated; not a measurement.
{"formula": "Ra2LaAmO6", "space_group": "I4/m", "property": "effective masses", "method": {"name": "r²SCAN without spin–orbit coupling or phonons, as the bare bands' conductivity masses, averaged over each edge's carriers at 300 K", "program": "The DFT code and BoltzTraP2 26.3.1"}, "notes": ["A carrier's mass is the harmonic mean over directions.", "The distance to the next band is the least at one k-point, among the states within 0.1 eV of the edge.", "The masses are averaged over magnetic domains.", "The moments are held in their order, which a real crystal may have lost at 300 K. Another order, even of nearly the same energy, can halve or double a heavy mass.", "Values are capped at 50 mₑ. A heavier mass is only rough, and the interpolation's noise can make it far too light.", "In reality an actinide's 5f bands are much changed by spin–orbit coupling and by correlation, which are left out, so the figures for any edge that is made of them are only a rough guide.", "The remaining notes are on the crystal's structure and ground state.", "Nearly all the compounds of Am and Ra from which the hull is built are copies of like elements' compounds, so a missing competing phase is likelier than usual.", "A partly filled 5f shell has several states in r²SCAN, and a calculation can end in one that is up to 0.1 eV per atom above the lowest, with another gap and another ranking of the magnetic orders. In our tests against measurement, r²SCAN bound trivalent americium too weakly, by about 0.8 eV for each Am atom, and tetravalent by 0.4. So it can make americium divalent where it really isn't.", "r²SCAN puts the filled 5f levels of americium too high and the empty ones too low, so the real gap may be much wider than r²SCAN's, as it was by 1.5 to 2 eV in our tests of three dioxides.", "With spin–orbit coupling a gap in r²SCAN is usually too narrow, so it needn't be nearer the real one than the gap without.", "r²SCAN can choose the wrong magnetic order, or give one to a crystal that really has none."], "caution": "Some of these results are doubtful; see the notes after them.", "values": {"electron_mass_mₑ": 22, "electron_masses_by_direction_mₑ": {"in the ab plane": 16, "along c": "over 50"}, "electron_density_of_states_mass_mₑ": 15, "effective_density_of_conduction_states_at_300_K_per_cm3": 1.4e+21, "distance_to_the_next_conduction_band_of_its_spin_eV": 0.0, "hole_mass_mₑ": 10, "hole_masses_by_direction_mₑ": {"in the ab plane": 9.4, "along c": 12}, "hole_density_of_states_mass_mₑ": 13, "effective_density_of_valence_states_at_300_K_per_cm3": 1.2e+21, "distance_to_the_next_valence_band_of_its_spin_eV": 0.01}, "structure": {"cell": {"a": 6.293, "c": 9.035}, "sites": [["Ra", "4d", 0, 0.5, 0.25], ["La", "2a", 0, 0, 0], ["Am", "2b", 0, 0, 0.5], ["O", "4e", 0, 0, 0.2631], ["O", "8h", 0.2176, 0.3108, 0]], "relaxed_in": "r²SCAN", "starting_structure": "a guess, made by putting other elements into another crystal's structure, with its cell estimated from like compounds, by learned potentials and a fit to DFT's volumes"}, "ground_state": {"method": "r²SCAN", "program": "dft", "energy_above_hull_meV_per_atom": 0, "magnetic_order": "antiferromagnetic"}, "notes_on_the_results": {"notes": ["Electrons: 15.8 mₑ in the ab plane and 89 along c, with a harmonic mean of 21.8. Their density-of-states mass, with all bands and valleys, is 14.6 mₑ. At the edge's own wavevector, the next band of its spin lies 0.06 eV higher. Among the states within 0.1 eV of the edge, that vertical distance falls to zero.", "The gap of these bands, 1.70 eV, is well under HSE06's, 3.28, so their edges may be other states than the real ones, or have other shapes.", "The magnetic cell is twice as large as the crystal's primitive cell. That folds the bands, so the next band can be the same one, brought from another wavevector.", "The remaining notes are on the crystal's structure and ground state.", "The ground state's moments on americium are the spins alone, without the orbital moments that spin–orbit coupling brings. The real moments on americium, and their order, may be quite different, or they may vanish."], "on_the_method": {"known_error": "We have no test on magnets or on bands as narrow as its electrons' and holes', whose masses depend strongly on the functional, and whose real carriers often hop as small polarons."}}, "run_times": {"this_property": ["r²SCAN single point with band energies, 5 runs (20 atoms, 108 k-points, spin-polarised): from 50 s (bands at 27 k-points) to 3.5 min (bands at 297 k-points) on 16 vCPUs (Intel Xeon), summing to 12 min.", "BoltzTraP2, band interpolation and Boltzmann transport (20 atoms, 14 bands, 377 irreducible k-points): 9 s on 4 vCPUs (AMD EPYC).", "Together these used 3.3 vCPU-hours."]}}